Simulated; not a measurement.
{"formula": "Y4NiCu3", "space_group": "Pmm2", "property": "relaxed structure and formation energy", "method": {"name": "r²SCAN", "program": "dft", "known_error": "On alloys and other crystals with few anions or none in our tests, it missed measured formation enthalpies by 0.05 eV per atom and volumes by 1.5% on average. Its competing phases and elements may have used any of our builds. Put on one zero, their energies agreed within 0.13 meV per atom in nine of ten, but about one magnetic run in fifty ended in another state."}, "notes": ["A learned potential took the relaxation's first steps, and DFT finished it. No distortion of lower symmetry was looked for, except any that an order of spins or orbitals brings, so the crystal may be unstable against one.", "The hull is built from a list of measured and predicted phases of these elements, in the same method. Most of those were relaxed by a learned potential and then loosely by DFT, which in a few left the potential's cell as it was.", "In our tests the cohesive energies of 22 transition metals missed by 0.4 eV per atom on average, and a compound carries its elements' errors in proportion.", "The states at the Fermi level are averaged over about 0.1 eV.", "A label such as Y1 counts that element's sites, in the structure's order.", "The formation energy is relative to hcp Y (ferromagnetic in r²SCAN, unlike the real metal; the moments lower that metal by about 40 meV per Y atom), ferromagnetic fcc Ni and fcc Cu."], "structure": {"cell": {"a": 3.746, "b": 4.422, "c": 10.206}, "sites": [["Y", "1a", 0, 0, 0], ["Y", "1b", 0, 0.5, 0.2859], ["Y", "1c", 0.5, 0, 0.5131], ["Y", "1d", 0.5, 0.5, 0.7826], ["Ni", "1a", 0, 0, 0.717], ["Cu", "1b", 0, 0.5, 0.5757], ["Cu", "1c", 0.5, 0, 0.2145], ["Cu", "1d", 0.5, 0.5, 0.0747]], "relaxed_in": "r²SCAN", "before_relaxation": {"source": "a calculated one from the Alexandria database", "space_group": "Pmm2", "cell": {"a": 3.776, "b": 4.416, "c": 10.284}, "sites": [["Y", "1a", 0, 0, 0], ["Y", "1b", 0, 0.5, 0.2883], ["Y", "1c", 0.5, 0, 0.5129], ["Y", "1d", 0.5, 0.5, 0.7846], ["Ni", "1a", 0, 0, 0.7188], ["Cu", "1b", 0, 0.5, 0.5761], ["Cu", "1c", 0.5, 0, 0.2171], ["Cu", "1d", 0.5, 0.5, 0.0748]]}}, "values": {"formation_energy_eV_per_atom": -0.273, "energy_above_hull_meV_per_atom": 9, "cohesive_energy_eV_per_atom": 4.38, "band_gap_eV": 0.0, "states_at_fermi_level_per_eV_per_atom": 0.71, "unenhanced_sommerfeld_coefficient_mJ_per_K2_per_mol_of_atoms": 1.67, "density_g_per_cm3": 5.94, "volume_Å3_per_atom": 21.13, "magnetic_order": "none", "dimensions_of_bonding": 3, "is_polar": true, "nearest_neighbours_Å": {"Cu–Cu": 2.63, "Ni–Cu": 2.64, "Y–Ni": 2.8, "Y–Cu": 2.82}, "neighbours": {"Y1": "6 Cu (2 at 2.88 and 4 at 3.00 Å), 1 Ni at 2.89 Å and 8 Y (4 at 3.65, 2 at 3.66 and 2 at 3.75 Å)", "Y2": "7 Cu (2 at 2.86, 1 at 2.96 and 4 at 2.99 Å) and 8 Y (2 at 3.66, 4 at 3.71 and 2 at 3.75 Å)", "Y3": "2 Ni at 2.80 Å, 5 Cu (4 at 2.97 and 1 at 3.05 Å) and 8 Y (2 at 3.53, 4 at 3.71 and 2 at 3.75 Å)", "Y4": "3 Cu (2 at 2.82 and 1 at 2.98 Å), 4 Ni at 2.97 Å and 8 Y (2 at 3.53, 4 at 3.65 and 2 at 3.75 Å)", "Ni": "2 Cu at 2.64 Å and 7 Y (2 at 2.80, 1 at 2.89 and 4 at 2.97 Å)", "Cu1": "2 Ni at 2.64 Å and 7 Y (2 at 2.82, 1 at 2.96 and 4 at 2.97 Å)", "Cu2 and Cu3": "2 Cu at 2.63 Å and 7 Y at 2.86 to 3.05 Å"}, "shortest_distances_of_other_pairs_Å": {"Ni–Ni": 3.75}, "lowest_mixture_of_other_formulas": [{"formula": "YCu", "space_group": "Pnma", "share_of_atoms": 0.75, "formation_energy_eV_per_atom": -0.242, "structure_is_from": "the Materials Project"}, {"formula": "YNi", "space_group": "Pnma", "share_of_atoms": 0.25, "formation_energy_eV_per_atom": -0.374, "structure_is_from": "the Materials Project"}], "energy_above_that_mixture_meV_per_atom": 2}, "notes_on_the_results": {"notes": ["The crystal lies 9 meV per atom above another structure of this formula, one built by analogy with a form of Nd₄NiCu₃, in space group Pm. That structure has a formation energy of −0.282 eV per atom and 21.1 Å³ per atom, and is listed with 8 atoms in its primitive cell. On its own mesh of k-points, that structure's gap is zero in r²SCAN.", "No lower state came from starting with parallel or opposed spins."]}, "run_times": {"relaxation_and_ground_state": ["The learned potential PET-OMat, first guess at the structure, which DFT may not use (8 atoms): 7 s on 4 vCPUs (Intel Xeon).", "r²SCAN single point, 8 runs (8 atoms): from 13 s (192 k-points, light settings) to 44 s (60 k-points, spin-polarised) on 4 vCPUs, summing to 4.0 min.", "r²SCAN single point, 4 runs (16 atoms, 96 k-points, spin-polarised, light settings): 19 to 25 s each on 16 vCPUs (AMD EPYC), summing to 91 s.", "r²SCAN relaxation (8 atoms, 240 k-points, 6 steps): 10 s on 16 vCPUs (AMD EPYC).", "r²SCAN single point with band energies (8 atoms, 288 k-points, bands at 255 k-points): 13 s on 16 vCPUs (AMD EPYC).", "Together these used 47 vCPU-minutes."]}}